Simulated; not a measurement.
{"formula": "MgRh2IrO6", "space_group": "R3", "property": "Bader charges", "method": {"name": "r²SCAN, with Bader's analysis of the density", "program": "our DFT code", "known_error": "In our tests on over 100 crystals, our DFT code's and VASP's mean charges of an element differed by 0.01 e in the median, and by about 0.3 e at most, in perchlorates, where our DFT code's match a calculation with all the electrons."}, "notes": ["A Bader charge is not an oxidation state: in a salt it's usually smaller, and in an alloy it also counts how the atoms share the space.", "Our own script averages the atoms' charges, and gives any maximum of the density on a bond between two like atoms of a non-metal or metalloid to those atoms.", "The values leave out spin–orbit coupling.", "The remaining notes are on the crystal's structure and ground state.", "With spin–orbit coupling a gap in r²SCAN is usually too narrow, so it needn't be nearer the real one than the gap without.", "The magnetic orders were compared without spin–orbit coupling, which is strong on Ir, and can change which is lowest.", "r²SCAN can choose the wrong magnetic order, or give one to a crystal that really has none."], "caution": "The crystal's structure or ground state is in some doubt; see the notes after the results.", "structure": {"cell": {"a": 5.166, "c": 13.683}, "sites": [["Mg", "3a", 0, 0, 0], ["Rh", "3a", 0, 0, 0.2], ["Rh", "3a", 0, 0, 0.7048], ["Ir", "3a", 0, 0, 0.511], ["O", "9b", 0.0069, 0.3135, 0.1061], ["O", "9b", 0.0289, 0.6674, 0.2701]], "relaxed_in": "r²SCAN", "starting_structure": "a calculated one from the Alexandria database"}, "values": {"mean_charges_e": {"Mg": 1.76, "Rh": 1.37, "Ir": 1.75, "O": -1.04}, "mean_basin_volumes_Å3": {"Mg": 4.6, "Rh": 11.9, "Ir": 12.0, "O": 10.8}}, "ground_state": {"method": "r²SCAN", "program": "our DFT code", "energy_above_hull_meV_per_atom": 65, "magnetic_order": "antiferromagnetic"}, "notes_on_the_results": {"notes": ["The remaining notes are on the crystal's structure and ground state.", "Without a U, the gap in r²SCAN of a compound with moments on an open d shell can be several times too narrow."]}, "run_times": {"this_property": ["Our DFT code, r²SCAN single point with Bader charges (20 atoms, 500 k-points, spin-polarised): 53 s on 16 vCPUs (AMD EPYC)."]}}